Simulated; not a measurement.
{"formula": "Mn2UPuO8", "space_group": "Cmmm", "property": "band gap", "method": {"name": "HSE06, without phonons or spin–orbit coupling", "program": "dft"}, "notes": ["HSE06 exaggerates a metal's splitting of the spins, and can make a half-metal of one that really has no such gap, or no moments.", "The calculation keeps the crystal's symmetry, so it could miss a gap that needs orbitals or charges to order, or atoms to pair.", "The remaining notes are on the crystal's structure and ground state.", "A partly filled 5f shell has several states in r²SCAN, and a calculation can end in one that is up to 0.1 eV per atom above the lowest, with another gap and another ranking of the magnetic orders.", "r²SCAN puts the filled 5f levels of plutonium too high and the empty ones too low, which can close a gap, and then makes its magnetic order unreliable.", "r²SCAN+U can choose the wrong magnetic order, or give one to a crystal that really has none."], "caution": "Some of these results are doubtful; see the notes after them.", "structure": {"cell": {"a": 6.601, "b": 6.538, "c": 7.022}, "sites": [["Mn", "4k", 0, 0, 0.2485], ["U", "2b", 0.5, 0, 0], ["Pu", "2c", 0.5, 0, 0.5], ["O", "4g", 0.1996, 0, 0], ["O", "4h", 0.2011, 0, 0.5], ["O", "8n", 0, 0.298, 0.2406]], "relaxed_in": "r²SCAN+U (U = 1.7 eV on Mn and 1 eV on uranium)", "starting_structure": "a calculated one from the Alexandria database"}, "values": {"band_gap_eV": 0.0, "gap_of_one_spin_eV": 3.99, "sizes_of_the_largest_moments_within_atomic_spheres_μB": {"Mn": 3.73, "Pu": 2.88, "U": 0.17, "O": 0.17}}, "ground_state": {"method": "r²SCAN+U", "program": "dft", "energy_above_hull_meV_per_atom": 82, "band_gap_eV": 0.0, "band_gap_with_spin_orbit_eV": 0.0, "magnetic_order": "ferromagnetic", "kind_of_order_is_decided_in_this_method": false}, "notes_on_the_results": {"notes": ["It is a half-metal in HSE06: the minority spin has a gap of 3.99 eV, with the Fermi level about 2.2 eV above the gap's lower edge.", "In r²SCAN+U it is a half-metal too.", "The remaining notes are on the crystal's structure and ground state.", "The ground state's moments on plutonium are the spins alone, without the orbital moments that spin–orbit coupling brings. The real moments on plutonium, and their order, may be quite different, or they may vanish.", "The crystal comes out as a metal with its U, which suits insulators: a U favours moments, and an order of charges or orbitals that would open a gap can be missed."], "on_the_method": {"known_error": "In our tests HSE06 and r²SCAN disagreed on which magnets are half-metals, as on Co₂MnSi and Co₂FeSi, and we have no test of one spin's gap against measurement."}}, "run_times": {"this_property": ["HSE06 single point with band energies, 4 runs (12 atoms, 108 k-points, bands at 12 k-points, spin-polarised): 8.0 to 11 min each on 16 vCPUs (Intel Xeon), summing to 37 min.", "PBEsol+U single point, 3 runs (12 atoms, 16 k-points, spin-polarised): 10 to 14 s each on 4 vCPUs (Intel Xeon), summing to 37 s.", "PBEsol+U search for the lowest filling of the orbitals (12 atoms, 16 k-points, spin-polarised, light settings): 64 s on 4 vCPUs (Intel Xeon).", "Together these used 10 vCPU-hours."]}}